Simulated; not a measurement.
{"material": "HfN on GaN(10-10)", "family": "contacts to nitride semiconductors", "design": {"semiconductor": "GaN", "face": "(10-10)", "contact": "HfN"}, "name": "HfN on GaN(10-10)", "semiconductor": "GaN", "semiconductor_face": "(10-10)", "contact": "HfN", "contact_structure": "rock salt", "contact_space_group": "Fm-3m", "spin": "none, so any magnetic order is left out", "terminating_element": null, "segregated_element": null, "method": "Periodic cells of alternating semiconductor and contact, each with two interfaces and its own orientation of the contact, which takes the strain. The learned potential PET-MAD chose each cell's endings and arrangement. Our DFT code then relaxed all but the semiconductor's middle in r²SCAN (PAW, 480 eV). A barrier joins r²SCAN's Fermi level to the bulk's HSE06 band edges through the electrostatic potential in that middle, with spin–orbit coupling in the valence edge. It and the interface energy are means of the cell's two interfaces. The interface energy is against the bulk semiconductor and the strained contact, whose strain energy is the learned potential's, at the chemical potentials given, which are in the middle of any range that is left free, and against the pure element for any added atoms. That with no reservoir has each cell at the potentials that favour it least, of those that the two crystals allow. A relaxation has settled once its forces are under 0.12 eV/Å and the next step promises under 0.03 eV, or once they are under 0.35 eV/Å and two steps have gained under 0.03 eV.", "check_against_measurements": {"summary": "This method failed its comparison with measurements on such contacts. Against published electron barriers of 13 contacts on GaN and AlN, it was 1.16 eV off (root mean square), though studies of n-type and p-type layers differ by more than that among themselves. Within one study, the difference between two contacts was 1.00 eV off, which is worse than the 0.42 eV of predicting none. AlGaN₂, BN, most compounds and interface energies are unchecked. That comparison came before the search was made to favour stoichiometric faces, and a rerun of most of its cases was still worse than predicting none. The calculated gaps of GaN and AlN are 3.15 and 5.61 eV, against a measured 3.43 (Liu et al., MRS Proceedings) and 6.02 (Physical Review B 82, 075208, 2010). So these values are this method's, and aren't known to be a real contact's.", "properties": {}}, "notes": ["with one cell, the barrier is that of the arrangement found, and another search could give a different one", "every interface is clean and at 0 K; the search lets the outer 3 to 4 Å of each crystal mix, which for a reactive metal can take up most or all of the contact, as that may be only 11 Å thick", "the search is short and can miss the lowest arrangement, and the barriers have no image lowering or band bending", "the k-mesh is shifted to leave out the zone's centre, so states at a band's very edge aren't sampled; a negative barrier means that the Fermi level lies in the band, and its size is rough", "VASP supplied the band edges' small steps from the k-mesh to the true extrema, and the spin–orbit shift"], "caution": "Some of these results are doubtful; see the notes after them.", "electron_barrier_eV": 0.13, "hole_barrier_eV": 3.02, "hse06_band_gap_eV": 3.15, "interface_energy_J_per_m2": 0.18, "interface_energy_with_no_reservoir_J_per_m2": 0.5, "values_are": "means over the cells", "cells_without_a_result": 0, "barrier_standard_error_eV": 0.27, "barrier_standard_error_is": "from the 0.27 eV by which such a contact's cells usually scatter", "chemical_potentials_against_the_elements_eV": {"Ga": -0.65, "N": -0.65, "Hf": -3.11}, "cells": [{"contact_face": "(311)", "contact_strains_percent": [-0.4, -2.1], "area_angstrom2": 66.2, "formula": "Ga64Hf32N100", "electron_barrier_eV": 0.13, "hole_barrier_eV": 3.02, "interface_energy_J_per_m2": 0.18, "k_mesh": [4, 4, 1], "largest_force_eV_per_angstrom": 0.068, "relaxation_settled": true, "thickest_mixed_layer_angstrom": 0.0, "contact_atoms": 68, "contact_atoms_over_3.6_angstrom_from_the_semiconductors": 40, "structure_from_the_learned_potential": {"lattice_angstrom": [[6.377, 0.0, 0.0], [0.0, 10.388, 0.0], [0.003, 0.087, 34.434]], "species": ["N", "N", "N", "N", "Hf", "Hf", "Hf", "Hf", "N", "N", "N", "N", "Hf", "Hf", "Hf", "Hf", "N", "N", "N", "N", "N", "N", "N", "N", "Ga", "Ga", "Ga", "Ga", "N", "N", "N", "N", "Ga", "Ga", "Ga", "Ga", "N", "N", "N", "N", "Ga", "Ga", "Ga", "Ga", "N", "N", "N", "N", "Ga", "Ga", "Ga", "Ga", "Ga", "N", "Ga", "N", "Ga", "N", "Ga", "N", "Ga", "N", "Ga", "N", "Ga", "N", "Ga", "N", "Ga", "N", "Ga", "N", "Ga", "N", "Ga", "N", "Ga", "N", "Ga", "N", "Ga", "N", "Ga", "N", "Ga", "N", "Ga", "N", "Ga", "N", "Ga", "N", "Ga", "N", "Ga", "N", "Ga", "N", "Ga", "N", "Ga", "N", "Ga", "N", "Ga", "N", "Ga", "N", "Ga", "N", "Ga", "N", "Ga", "N", "Ga", "N", "Ga", "Ga", "Ga", "Ga", "N", "N", "N", "N", "Ga", "Ga", "Ga", "Ga", "N", "N", "N", "N", "Ga", "Ga", "Ga", "Ga", "N", "N", "N", "N", "Ga", "Ga", "Ga", "Ga", "N", "N", "N", "N", "N", "N", "N", "N", "Hf", "Hf", "Hf", "Hf", "N", "N", "N", "N", "Hf", "Hf", "Hf", "Hf", "N", "N", "N", "N", "Hf", "Hf", "Hf", "Hf", "N", "N", "N", "N", "Hf", "Hf", "Hf", "Hf", "N", "N", "N", "N", "Hf", "Hf", "Hf", "Hf", "N", "N", "N", "N", "Hf", "Hf", "Hf", "Hf"], "cartesian_positions_angstrom": [[3.985, 4.676, -14.442], [5.575, 9.87, -14.442], [2.387, 9.87, -14.442], [0.797, 4.676, -14.442], [5.579, 6.064, -13.712], [3.979, 0.869, -13.711], [2.391, 6.064, -13.711], [0.79, 0.869, -13.711], [0.776, 7.52, -13.17], [2.406, 2.326, -13.17], [5.594, 2.326, -13.17], [3.964, 7.52, -13.17], [2.321, 8.788, -12.203], [0.862, 3.594, -12.202], [5.509, 8.788, -12.203], [4.05, 3.594, -12.202], [2.412, 5.017, -11.927], [5.6, 5.017, -11.927], [3.958, 10.211, -11.927], [0.769, 10.211, -11.927], [1.81, 8.38, -10.175], [1.378, 3.186, -10.174], [4.998, 8.38, -10.175], [4.567, 3.186, -10.173], [4.579, 10.366, -10.048], [1.391, 10.366, -10.048], [1.796, 5.171, -10.046], [4.985, 5.171, -10.046], [2.996, 0.631, -9.185], [0.19, 5.826, -9.185], [3.379, 5.826, -9.186], [6.185, 0.631, -9.185], [3.372, 7.766, -9.204], [0.184, 7.766, -9.204], [6.193, 2.572, -9.203], [3.004, 2.572, -9.203], [3.248, 8.42, -7.382], [0.059, 8.42, -7.382], [3.128, 3.226, -7.382], [6.317, 3.226, -7.382], [3.128, 10.372, -7.32], [6.316, 10.372, -7.32], [0.06, 5.178, -7.319], [3.248, 5.178, -7.319], [4.727, 0.634, -6.437], [1.538, 0.634, -6.437], [1.648, 5.828, -6.437], [4.837, 5.828, -6.437], [1.544, 2.59, -6.434], [4.732, 2.59, -6.434], [4.833, 7.784, -6.434], [1.644, 7.784, -6.434], [4.777, -0.002, -4.583], [4.79, 8.431, -4.611], [4.789, 5.192, -4.583], [4.774, 3.237, -4.611], [1.588, -0.002, -4.583], [1.602, 8.431, -4.611], [1.6, 5.192, -4.583], [1.586, 3.237, -4.611], [3.188, 7.792, -3.682], [3.188, 5.836, -3.682], [3.188, 2.599, -3.682], [3.188, 0.642, -3.682], [6.377, 7.792, -3.682], [6.377, 5.836, -3.682], [6.377, 2.599, -3.682], [6.377, 0.642, -3.682], [6.377, 0.002, -1.841], [6.377, 8.433, -1.841], [6.377, 5.196, -1.841], [6.377, 3.239, -1.841], [3.188, 0.002, -1.841], [3.188, 8.433, -1.841], [3.188, 5.196, -1.841], [3.188, 3.239, -1.841], [4.783, 7.792, -0.92], [4.783, 5.836, -0.92], [4.783, 2.599, -0.92], [4.783, 0.642, -0.92], [1.594, 7.792, -0.92], [1.594, 5.836, -0.92], [1.594, 2.599, -0.92], [1.594, 0.642, -0.92], [1.594, 0.002, 0.92], [1.594, 8.433, 0.92], [1.594, 5.196, 0.92], [1.594, 3.239, 0.92], [4.783, 0.002, 0.92], [4.783, 8.433, 0.92], [4.783, 5.196, 0.92], [4.783, 3.239, 0.92], [6.377, 7.792, 1.841], [6.377, 5.836, 1.841], [6.377, 2.599, 1.841], [6.377, 0.642, 1.841], [3.188, 7.792, 1.841], [3.188, 5.836, 1.841], [3.188, 2.599, 1.841], [3.188, 0.642, 1.841], [3.188, 0.002, 3.682], [3.188, 8.433, 3.682], [3.188, 5.196, 3.682], [3.188, 3.239, 3.682], [6.377, 0.002, 3.682], [6.377, 8.433, 3.682], [6.377, 5.196, 3.682], [6.377, 3.239, 3.682], [1.588, 7.793, 4.587], [1.588, 5.837, 4.609], [1.601, 2.599, 4.587], [1.6, 0.643, 4.609], [4.777, 7.793, 4.587], [4.776, 5.837, 4.609], [4.79, 2.599, 4.587], [4.788, 0.643, 4.609], [4.753, 5.192, 6.429], [1.564, 5.192, 6.429], [4.813, 10.385, 6.43], [1.625, 10.385, 6.43], [1.545, 8.432, 6.438], [1.645, 3.239, 6.438], [4.833, 3.239, 6.438], [4.733, 8.432, 6.438], [6.316, 7.795, 7.337], [0.063, 2.601, 7.337], [3.251, 2.601, 7.337], [3.128, 7.795, 7.337], [3.144, 5.836, 7.375], [6.332, 5.836, 7.375], [3.233, 0.642, 7.375], [0.045, 0.642, 7.375], [6.262, 5.199, 9.182], [3.074, 5.199, 9.182], [3.306, 10.393, 9.182], [0.117, 10.393, 9.182], [6.217, 8.431, 9.191], [3.028, 8.431, 9.191], [3.351, 3.237, 9.191], [0.162, 3.237, 9.191], [1.398, 7.8, 10.135], [1.793, 2.606, 10.134], [4.587, 7.8, 10.135], [4.981, 2.606, 10.134], [4.622, 5.838, 10.218], [1.434, 5.839, 10.218], [1.757, 0.645, 10.218], [4.945, 0.645, 10.218], [0.839, 8.706, 11.844], [4.027, 8.706, 11.844], [5.539, 3.512, 11.845], [2.35, 3.512, 11.845], [0.886, 4.95, 12.097], [4.075, 4.95, 12.097], [2.303, 10.144, 12.097], [5.492, 10.144, 12.097], [2.406, 6.191, 13.114], [5.594, 6.191, 13.114], [0.786, 0.998, 13.114], [3.974, 0.998, 13.114], [0.793, 7.661, 13.664], [3.982, 7.661, 13.664], [2.395, 2.467, 13.665], [5.583, 2.467, 13.665], [5.585, 9.038, 14.387], [2.396, 9.037, 14.387], [3.985, 3.844, 14.389], [0.797, 3.844, 14.389], [5.581, 5.239, 15.147], [2.393, 5.239, 15.147], [0.795, 10.433, 15.146], [3.983, 10.433, 15.146], [2.392, 1.488, 15.762], [5.581, 1.488, 15.762], [3.989, 6.683, 15.762], [0.8, 6.682, 15.762], [0.797, 2.876, 16.523], [3.985, 2.876, 16.523], [2.39, 8.07, 16.522], [5.578, 8.07, 16.522], [3.987, 9.5, 17.186], [0.798, 9.5, 17.186], [5.581, 4.306, 17.186], [2.393, 4.306, 17.186], [2.39, 0.541, 17.856], [5.579, 0.541, 17.856], [3.984, 5.735, 17.855], [0.796, 5.735, 17.855], [5.579, 7.12, 18.613], [2.391, 7.12, 18.613], [0.8, 1.926, 18.613], [3.989, 1.926, 18.613], [3.98, 8.564, 19.22], [0.791, 8.564, 19.22], [5.582, 3.37, 19.22], [2.394, 3.37, 19.22]]}, "structure_relaxed_in_r2scan": {"lattice_angstrom": [[6.377, 0.0, 0.0], [0.0, 10.388, 0.0], [0.0, 0.084, 34.368]], "species": ["N", "N", "N", "N", "Hf", "Hf", "Hf", "Hf", "N", "N", "N", "N", "Hf", "Hf", "Hf", "Hf", "N", "N", "N", "N", "N", "N", "N", "N", "Ga", "Ga", "Ga", "Ga", "N", "N", "N", "N", "Ga", "Ga", "Ga", "Ga", "N", "N", "N", "N", "Ga", "Ga", "Ga", "Ga", "N", "N", "N", "N", "Ga", "Ga", "Ga", "Ga", "Ga", "N", "Ga", "N", "Ga", "N", "Ga", "N", "Ga", "N", "Ga", "N", "Ga", "N", "Ga", "N", "Ga", "N", "Ga", "N", "Ga", "N", "Ga", "N", "Ga", "N", "Ga", "N", "Ga", "N", "Ga", "N", "Ga", "N", "Ga", "N", "Ga", "N", "Ga", "N", "Ga", "N", "Ga", "N", "Ga", "N", "Ga", "N", "Ga", "N", "Ga", "N", "Ga", "N", "Ga", "N", "Ga", "N", "Ga", "N", "Ga", "N", "Ga", "N", "Ga", "Ga", "Ga", "Ga", "N", "N", "N", "N", "Ga", "Ga", "Ga", "Ga", "N", "N", "N", "N", "Ga", "Ga", "Ga", "Ga", "N", "N", "N", "N", "Ga", "Ga", "Ga", "Ga", "N", "N", "N", "N", "N", "N", "N", "N", "Hf", "Hf", "Hf", "Hf", "N", "N", "N", "N", "Hf", "Hf", "Hf", "Hf", "N", "N", "N", "N", "Hf", "Hf", "Hf", "Hf", "N", "N", "N", "N", "Hf", "Hf", "Hf", "Hf", "N", "N", "N", "N", "Hf", "Hf", "Hf", "Hf", "N", "N", "N", "N", "Hf", "Hf", "Hf", "Hf"], "cartesian_positions_angstrom": [[3.984, 4.689, -14.421], [5.58, 9.883, -14.421], [2.392, 9.883, -14.421], [0.796, 4.689, -14.421], [5.585, 6.074, -13.701], [3.979, 0.88, -13.701], [2.397, 6.074, -13.701], [0.791, 0.88, -13.701], [0.782, 7.57, -13.168], [2.406, 2.376, -13.169], [5.594, 2.376, -13.169], [3.97, 7.57, -13.168], [2.331, 8.784, -12.228], [0.857, 3.59, -12.228], [5.519, 8.784, -12.228], [4.045, 3.59, -12.228], [2.398, 5.063, -11.913], [5.587, 5.063, -11.913], [3.978, 10.257, -11.912], [0.789, 10.257, -11.912], [1.797, 8.408, -10.152], [1.391, 3.214, -10.152], [4.986, 8.408, -10.152], [4.58, 3.214, -10.152], [4.583, 10.395, -10.074], [1.395, 10.395, -10.074], [1.794, 5.201, -10.074], [4.982, 5.201, -10.074], [3.0, 0.651, -9.171], [0.188, 5.845, -9.171], [3.377, 5.845, -9.171], [6.188, 0.651, -9.171], [3.364, 7.787, -9.22], [0.176, 7.787, -9.219], [6.201, 2.593, -9.219], [3.013, 2.593, -9.219], [3.243, 8.432, -7.368], [0.055, 8.432, -7.368], [3.134, 3.238, -7.368], [6.322, 3.238, -7.367], [3.128, 10.384, -7.338], [6.317, 10.384, -7.338], [0.06, 5.19, -7.338], [3.248, 5.19, -7.338], [4.728, 0.642, -6.43], [1.539, 0.642, -6.43], [1.649, 5.836, -6.43], [4.838, 5.836, -6.43], [1.547, 2.598, -6.445], [4.736, 2.598, -6.445], [4.83, 7.792, -6.445], [1.641, 7.792, -6.445], [4.776, -0.001, -4.594], [4.79, 8.432, -4.602], [4.789, 5.193, -4.594], [4.775, 3.238, -4.602], [1.588, -0.001, -4.594], [1.602, 8.432, -4.602], [1.6, 5.193, -4.594], [1.586, 3.238, -4.602], [3.188, 7.792, -3.682], [3.188, 5.836, -3.682], [3.188, 2.599, -3.682], [3.188, 0.642, -3.682], [6.377, 7.792, -3.682], [6.377, 5.836, -3.682], [6.377, 2.599, -3.682], [6.377, 0.642, -3.682], [6.377, 0.002, -1.841], [6.377, 8.433, -1.841], [6.377, 5.196, -1.841], [6.377, 3.239, -1.841], [3.188, 0.002, -1.841], [3.188, 8.433, -1.841], [3.188, 5.196, -1.841], [3.188, 3.239, -1.841], [4.783, 7.792, -0.92], [4.783, 5.836, -0.92], [4.783, 2.599, -0.92], [4.783, 0.642, -0.92], [1.594, 7.792, -0.92], [1.594, 5.836, -0.92], [1.594, 2.599, -0.92], [1.594, 0.642, -0.92], [1.594, 0.002, 0.92], [1.594, 8.433, 0.92], [1.594, 5.196, 0.92], [1.594, 3.239, 0.92], [4.783, 0.002, 0.92], [4.783, 8.433, 0.92], [4.783, 5.196, 0.92], [4.783, 3.239, 0.92], [6.377, 7.792, 1.841], [6.377, 5.836, 1.841], [6.377, 2.599, 1.841], [6.377, 0.642, 1.841], [3.188, 7.792, 1.841], [3.188, 5.836, 1.841], [3.188, 2.599, 1.841], [3.188, 0.642, 1.841], [3.188, 0.002, 3.682], [3.188, 8.433, 3.682], [3.188, 5.196, 3.682], [3.188, 3.239, 3.682], [6.377, 0.002, 3.682], [6.377, 8.433, 3.682], [6.377, 5.196, 3.682], [6.377, 3.239, 3.682], [1.588, 7.792, 4.597], [1.588, 5.836, 4.601], [1.601, 2.598, 4.597], [1.6, 0.642, 4.601], [4.776, 7.792, 4.597], [4.777, 5.836, 4.601], [4.789, 2.598, 4.597], [4.788, 0.642, 4.601], [4.751, 5.194, 6.441], [1.563, 5.194, 6.441], [4.814, 10.388, 6.441], [1.626, 10.388, 6.441], [1.543, 8.435, 6.429], [1.646, 3.241, 6.429], [4.834, 3.241, 6.429], [4.731, 8.435, 6.429], [6.314, 7.8, 7.354], [0.063, 2.606, 7.354], [3.251, 2.606, 7.354], [3.126, 7.8, 7.354], [3.144, 5.841, 7.362], [6.333, 5.841, 7.362], [3.232, 0.647, 7.362], [0.044, 0.647, 7.362], [6.256, 5.206, 9.197], [3.068, 5.206, 9.197], [3.309, 10.4, 9.197], [0.12, 10.4, 9.197], [6.209, 8.445, 9.175], [3.02, 8.445, 9.175], [3.356, 3.251, 9.175], [0.168, 3.251, 9.175], [1.389, 7.811, 10.151], [1.8, 2.617, 10.151], [4.577, 7.811, 10.151], [4.988, 2.617, 10.151], [4.622, 5.849, 10.19], [1.433, 5.849, 10.19], [1.755, 0.655, 10.19], [4.944, 0.655, 10.191], [0.85, 8.694, 11.82], [4.039, 8.694, 11.82], [5.527, 3.5, 11.82], [2.338, 3.5, 11.82], [0.886, 4.977, 12.126], [4.074, 4.977, 12.126], [2.303, 10.171, 12.126], [5.492, 10.171, 12.126], [2.41, 6.17, 13.105], [5.599, 6.17, 13.105], [0.778, 0.976, 13.105], [3.967, 0.976, 13.105], [0.792, 7.678, 13.642], [3.98, 7.678, 13.643], [2.397, 2.484, 13.642], [5.585, 2.484, 13.643], [5.582, 9.053, 14.356], [2.394, 9.053, 14.356], [3.983, 3.859, 14.356], [0.795, 3.859, 14.356], [5.579, 5.22, 15.112], [2.39, 5.22, 15.112], [0.798, 10.414, 15.112], [3.987, 10.414, 15.112], [2.386, 1.502, 15.732], [5.575, 1.502, 15.732], [3.991, 6.696, 15.731], [0.802, 6.696, 15.732], [0.796, 2.887, 16.491], [3.985, 2.887, 16.491], [2.392, 8.081, 16.491], [5.58, 8.081, 16.491], [3.982, 9.52, 17.148], [0.793, 9.52, 17.148], [5.584, 4.326, 17.148], [2.395, 4.326, 17.148], [2.39, 0.564, 17.813], [5.578, 0.564, 17.813], [3.987, 5.758, 17.813], [0.799, 5.758, 17.813], [5.576, 7.125, 18.572], [2.387, 7.125, 18.572], [0.801, 1.931, 18.571], [3.99, 1.931, 18.571], [3.986, 8.595, 19.176], [0.798, 8.595, 19.176], [5.579, 3.401, 19.176], [2.391, 3.401, 19.177]]}}], "notes_on_the_results": {"notes": ["at electron barriers under 0.29 eV the Fermi level is inside r²SCAN's own conduction band, whose electrons may hold the barrier up", "the search could add or remove atoms at the chemical potentials given, as if from a reservoir, and the interface energy includes what that gained; had the two crystals been their only source, with pure elements left over, the same cells would give 0.50 J/m², or less if those elements reacted in turn"]}, "run_times": ["structure search with the learned potential PET-MAD, 2 runs (108 to 196 atoms): 578 to 804 s each on 16 vCPUs (AMD EPYC).", "r²SCAN relaxation in our DFT code (196 atoms): 227 s on 16 vCPUs (AMD EPYC).", "r²SCAN single point in our DFT code (196 atoms): 2,111 s on 16 vCPUs (AMD EPYC)."]}